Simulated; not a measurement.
{"molecule": "HfI(NMe2)2", "what": "How bis(dimethylamido)iodohafnium ionises, takes up an electron and breaks into ions, in the gas", "formula": "C4H12HfIN2", "ligands": {"NMe2": "dimethylamido"}, "about": "Each species is calculated as one molecule in vacuum, in its lowest form found. Molecules are chosen to fill series, and some have never been made.", "series": ["The ions of Hf(NMe2)2X, in the gas", "The ions of HfI₃₋ₙ(NMe2)ₙ, in the gas", "The ions of HfI(NMe2)ₙ, in the gas", "Ions by the loss of X from Hf(NMe2)2X, in the gas", "Ions by the loss of I from HfI(NMe2)ₙ, in the gas", "Ions by the loss of NMe2 from Hf(NMe2)2X, in the gas", "Ions by the loss of NMe2 from HfI(NMe2)ₙ, in the gas"], "method": {"program": "PySCF 2.15.1, with density fitting. Our own code converges most of its orbitals, by direct minimisation, moves the atoms, and does some of its sums in a faster order.", "structures": "Relaxed in ωB97X-D3(BJ) and def2-TZVP (def2-SVP on C and H past 12 atoms), with core potentials beyond Kr, and with diffuse s and p functions for an anion. Differences of its forces gave the harmonic vibrations. Hirshfeld's charges and spins rest on spherical, spin-restricted Hartree–Fock atoms in their ground configurations, with fractional fillings.", "search": "A neutral's shapes, conformers and spins were searched with the learned potential OrbMol-v2, and then with DFT. Each ion was relaxed in its likely spins, first in def2-SVP, from the neutral's structure, from forms that the potential proposed and, with up to 8 atoms, from stretched and bent ones. NMe2⁺ also started with a hydrogen moved on to the radical's N, O or S. An ion is given in the lowest form that any start reached, even if its bonds changed. Other isomers weren't searched for, and may lie lower.", "energies": "Differences of single points on those structures, with all electrons and scalar relativity (X2C), in x2c-TZVPPall with diffuse s, p and d functions (on H, x2c-TZVPall with a diffuse s). Each electronic state is the lowest found in ωB97X-D3(BJ), and the other methods start from it. Open shells are unrestricted, and so is a singlet where that was found to lower it. The main method is ωB97M-V, whose VV10 term is added after convergence, and B2GP-PLYP is a double hybrid. Each species has the spin that is lowest in ωB97M-V, unless all three other functionals put another lower. PBE0, and r²SCAN more so, tend to spread a hole or an extra electron too widely, which makes such ions too stable. An anion counts only if it holds its electron, in ωB97M-V and at its own structure, since the energy of one that doesn't depends on the basis.", "shared_terms": "Every method's value includes the same spin–orbit shift, from two-component X2C with Boettger's screening, in a split-valence basis, with 30% exact and 70% non-collinear Slater exchange, whose spin part is scaled where a transition metal's spin would otherwise change. In tests that scaling itself lowered a state by up to 0.14 eV (2% of an ionisation energy), and which states had it isn't recorded. The shift can also miss much of a degenerate level's lowering, which matters most in small radicals of heavy metals. Adiabatic values and thresholds are for 0 K, with the same unscaled zero-point energies. Vertical ones have none. An affinity is positive where the anion lies below the neutral.", "neutrals_whose_search_was_refined_in_PBE0-D3(BJ)_in_dft": ["HfI(NMe2)2", "Hf(NMe2)2", "NMe2"]}, "checks_against_measurements": ["On 24 measured vertical ionisation energies of transition metals' compounds (d⁰ and d¹⁰ halides and oxides, metallocenes and two carbonyls), ωB97M-V is off by a mean of 0.22 eV (2.3%), which passes the limit of 5% that was set beforehand, as do its trends. It had no case like this one, so this counts as unchecked.", "On 23 measured adiabatic ionisation energies of transition metals' compounds (small oxides, carbonyls, Cp compounds and three monofluorides), ωB97M-V is off by a mean of 0.22 eV (2.9%), which passes the limit of 5% that was set beforehand, as do its trends. It had no case like this one, so this counts as unchecked.", "On 36 measured adiabatic electron affinities of transition metals' compounds (mostly oxides and carbonyls, with only two halides), ωB97M-V is off by a mean of 0.20 eV (9.8%), which passes the limit of 12% that was set beforehand, as do its trends. It had no case like this one, so this counts as unchecked.", "On 14 measured vertical detachment energies (two thirds of them of metal halides' closed-shell anions), ωB97M-V is off by a mean of 0.13 eV (2.7%), but that is too few to judge. It gave no value for 1 more. Its mean signed error is -2.0%, and its largest is 0.22 eV. Its differences between related molecules are 17% off, and 5 of the 5 that are clearly not zero have the right sign. The other methods' mean errors are PBE0-D3(BJ) 11.1% on 14, r²SCAN-D4 15.0% on 14, B2GP-PLYP-D3(BJ) 5.4% on 14, CCSD(T) 1.2% on 14.", "On 16 measured thresholds of dissociative ionisation (of halomethanes, three hydrides and three carbonyls), ωB97M-V is off by a mean of 0.25 eV (2.1%), which passes the limit of 3% that was set beforehand, as do its trends. It had no case like this one, so this counts as unchecked.", "Vertical affinities and the other thresholds have no check of their own."], "check_of_the_search": "120 of these molecules, of up to 25 atoms, were drawn at random and calculated again from other starts, with twice the search. Of 63 main-group ones, 59 kept their ionisation energies and adiabatic affinity within 0.05 eV (about 0.5% of an ionisation energy), and in 1 a value changed by over 0.2 eV or only one search found the ion. Of 57 with a transition metal, 54 kept their ionisation energies and adiabatic affinity within 0.05 eV (about 0.5% of an ionisation energy), and in none a value changed by over 0.2 eV or only one search found the ion.", "check_in_a_second_code": "Psi4 1.11 repeated ωB97M-V's single points for 56 small molecules drawn at random, from its own first guess and with no search for the electronic state. Of 99 adiabatic ionisation energies and affinities, 88 agree within 0.02 eV (about 0.2% of an ionisation energy, or 1% of an affinity), and 9 differ by over 0.1 eV. In 8 of those Psi4's total energies are the higher, as they would be if it stopped in a higher state. The median difference is 0.3 meV. ", "doubts": ["ωB97X-D3(BJ)'s bonds from iodine to heavy atoms are often 1 to 2% shorter than PBE0-D3(BJ)'s, and probably too short and stiff. We estimate that this lowers every method's vertical affinity and detachment energy by about 0.05 eV for each iodine, and by up to 0.3 eV (10 to 17%) in SnI4.", "Some of these results are doubtful; see the notes after them."], "ionisation": {"vertical_ionisation_energy": {"eV": {"ωB97M-V": 6.1, "PBE0-D3(BJ)": 6.08, "r²SCAN-D4": 6.14, "B2GP-PLYP-D3(BJ)": 5.99}, "agreement": "They agree on its sign, and span 0.15 eV (2% of ωB97M-V's).", "of_which_eV": {"spin–orbit": 0.0}}, "adiabatic_ionisation_energy": {"eV": {"ωB97M-V": 5.94, "PBE0-D3(BJ)": 5.92, "r²SCAN-D4": 5.94, "B2GP-PLYP-D3(BJ)": 5.83}, "agreement": "They agree on its sign, and span 0.11 eV (2% of ωB97M-V's).", "of_which_eV": {"zero-point": 0.04, "spin–orbit": -0.03}}, "the_ion's_relaxation_from_the_neutral's_structure_in_ωB97M-V_eV": -0.18, "the_orbital_that_is_emptied_in_ωB97M-V": {"percent_on": {"Hf 5d": 63, "Hf 6s": 30, "beyond the free atoms' filled and partly filled shells": 5}, "rms_radius_Å": 1.7, "without_that_electron_it_is_a": "singlet"}}, "attachment": {"vertical_electron_affinity": {"eV": {"ωB97M-V": 0.38, "PBE0-D3(BJ)": 0.32, "r²SCAN-D4": 0.28, "B2GP-PLYP-D3(BJ)": 0.46}, "agreement": "They agree on its sign, and span 0.18 eV (47% of ωB97M-V's).", "of_which_eV": {"spin–orbit": 0.01}}, "adiabatic_electron_affinity": {"eV": {"ωB97M-V": 0.53, "PBE0-D3(BJ)": 0.42, "r²SCAN-D4": 0.37, "B2GP-PLYP-D3(BJ)": 0.54}, "agreement": "They agree on its sign, and span 0.17 eV (32% of ωB97M-V's).", "of_which_eV": {"zero-point": 0.05, "spin–orbit": 0.0}}, "anion's_vertical_detachment_energy": {"eV": {"ωB97M-V": 0.65, "PBE0-D3(BJ)": 0.55, "r²SCAN-D4": 0.5, "B2GP-PLYP-D3(BJ)": 0.67}, "agreement": "They agree on its sign, and span 0.17 eV (26% of ωB97M-V's).", "of_which_eV": {"spin–orbit": 0.01}}, "the_ion's_relaxation_from_the_neutral's_structure_in_ωB97M-V_eV": -0.1, "the_extra_electron's_orbital_in_the_relaxed_anion_in_ωB97M-V": {"percent_on": {"Hf 5d": 52, "Hf 6s": 38, "beyond the free atoms' filled and partly filled shells": 5}, "rms_radius_Å": 2.2, "without_that_electron_it_is_a": "doublet"}}, "breaking": {"a_threshold_is": "The least energy that an electron has to bring, for two parts at rest in their lowest forms. An ion can appear later than that, since no barrier or rate of breaking is calculated, and attachment happens only at the molecule's resonances, which aren't calculated either. A negative threshold means that the step gives out energy. To break a bond into neutrals or an ion pair, an electron usually has to excite the molecule first, which can take several eV more than the energy given. Only the breaks that are listed were calculated, and another, such as one within a ligand or the loss of H2 or HX, may need less.", "breaks": [{"parts": [{"species": "Hf(NMe2)2", "name": "bis(dimethylamido)hafnium", "spins": {"Hf(NMe2)2": "singlet", "Hf(NMe2)2⁺": "doublet", "Hf(NMe2)2⁻": "doublet"}, "in_ωB97M-V_eV": {"adiabatic ionisation energy": 5.87, "adiabatic electron affinity": -0.09}}, {"species": "I", "name": "iodine atom", "spins": {"I": "doublet", "I⁺": "triplet", "I⁻": "singlet"}, "in_ωB97M-V_eV": {"adiabatic ionisation energy": 10.32, "adiabatic electron affinity": 2.92}}], "thresholds": [{"bond dissociation energy at 0 K": "HfI(NMe2)2 → Hf(NMe2)2 + I", "eV": {"ωB97M-V": 3.59, "PBE0-D3(BJ)": 3.88, "r²SCAN-D4": 4.12, "B2GP-PLYP-D3(BJ)": 3.83}, "agreement": "They agree on its sign, and span 0.53 eV (15% of ωB97M-V's).", "of_which_eV": {"zero-point": -0.03, "spin–orbit": -0.27}}, {"dissociative ionisation": "e⁻ + HfI(NMe2)2 → Hf(NMe2)2⁺ + I + 2 e⁻", "eV": {"ωB97M-V": 9.46, "PBE0-D3(BJ)": 9.5, "r²SCAN-D4": 9.56, "B2GP-PLYP-D3(BJ)": 9.55}, "agreement": "They agree on its sign, and span 0.10 eV (1% of ωB97M-V's).", "of_which_eV": {"zero-point": 0.0, "spin–orbit": -0.29}, "dissociation_energy_of_HfI(NMe2)2⁺_into_these_in_ωB97M-V_eV": 3.52}, {"dissociative ionisation": "e⁻ + HfI(NMe2)2 → Hf(NMe2)2 + I⁺ + 2 e⁻", "eV": {"ωB97M-V": 13.91, "PBE0-D3(BJ)": 14.25, "r²SCAN-D4": 14.5, "B2GP-PLYP-D3(BJ)": 14.1}, "agreement": "They agree on its sign, and span 0.59 eV (4% of ωB97M-V's).", "of_which_eV": {"zero-point": -0.03, "spin–orbit": -0.48}, "dissociation_energy_of_HfI(NMe2)2⁺_into_these_in_ωB97M-V_eV": 7.97}, {"dissociative attachment": "e⁻ + HfI(NMe2)2 → Hf(NMe2)2⁻ + I", "eV": {"ωB97M-V": 3.68, "PBE0-D3(BJ)": 3.8, "r²SCAN-D4": 3.87, "B2GP-PLYP-D3(BJ)": 3.89}, "agreement": "They agree on its sign, and span 0.21 eV (6% of ωB97M-V's).", "of_which_eV": {"zero-point": -0.08, "spin–orbit": -0.32}, "dissociation_energy_of_HfI(NMe2)2⁻_into_these_in_ωB97M-V_eV": 4.21}, {"dissociative attachment": "e⁻ + HfI(NMe2)2 → Hf(NMe2)2 + I⁻", "eV": {"ωB97M-V": 0.66, "PBE0-D3(BJ)": 0.92, "r²SCAN-D4": 1.12, "B2GP-PLYP-D3(BJ)": 0.92}, "agreement": "They agree on its sign, and span 0.46 eV (70% of ωB97M-V's).", "of_which_eV": {"zero-point": -0.03, "spin–orbit": 0.04}, "dissociation_energy_of_HfI(NMe2)2⁻_into_these_in_ωB97M-V_eV": 1.19}, {"ion pair": "e⁻ + HfI(NMe2)2 → Hf(NMe2)2⁺ + I⁻ + e⁻", "eV": {"ωB97M-V": 6.54, "PBE0-D3(BJ)": 6.53, "r²SCAN-D4": 6.56, "B2GP-PLYP-D3(BJ)": 6.64}, "agreement": "They agree on its sign, and span 0.11 eV (2% of ωB97M-V's).", "of_which_eV": {"zero-point": 0.0, "spin–orbit": 0.02}}]}, {"parts": [{"species": "HfI(NMe2)", "name": "(dimethylamido)iodohafnium", "spins": {"HfI(NMe2)": "singlet", "HfI(NMe2)⁺": "doublet", "HfI(NMe2)⁻": "doublet"}, "in_ωB97M-V_eV": {"adiabatic ionisation energy": 6.57, "adiabatic electron affinity": 0.77}}, {"species": "NMe2", "name": "dimethylaminyl radical", "spins": {"NMe2": "doublet", "NMe2⁺": "singlet", "NMe2⁻": "singlet"}, "in_ωB97M-V_eV": {"adiabatic ionisation energy, to NMe2⁺ (rearranged)": 5.76, "adiabatic electron affinity": 0.47}, "notes": ["NMe2⁺ has 1 stretched or broken C–H bond (1.97 Å) and 1 new N–H contact at a bonding distance (1.02 Å).", "In the search's def2-SVP, the lowest form with the neutral's bonds is a triplet 3.2 eV higher, which may not be a minimum."]}], "thresholds": [{"bond dissociation energy at 0 K": "HfI(NMe2)2 → HfI(NMe2) + NMe2", "eV": {"ωB97M-V": 3.9, "PBE0-D3(BJ)": 3.98, "r²SCAN-D4": 4.02, "B2GP-PLYP-D3(BJ)": 4.01}, "agreement": "They agree on its sign, and span 0.12 eV (3% of ωB97M-V's).", "of_which_eV": {"zero-point": -0.1, "spin–orbit": -0.03}}, {"dissociative ionisation": "e⁻ + HfI(NMe2)2 → HfI(NMe2)⁺ + NMe2 + 2 e⁻", "eV": {"ωB97M-V": 10.47, "PBE0-D3(BJ)": 10.3, "r²SCAN-D4": 10.3, "B2GP-PLYP-D3(BJ)": 10.37}, "agreement": "They agree on its sign, and span 0.17 eV (2% of ωB97M-V's).", "of_which_eV": {"zero-point": -0.08, "spin–orbit": 0.01}, "dissociation_energy_of_HfI(NMe2)2⁺_into_these_in_ωB97M-V_eV": 4.53}, {"dissociative ionisation": "e⁻ + HfI(NMe2)2 → HfI(NMe2) + NMe2⁺ (rearranged) + 2 e⁻", "eV": {"ωB97M-V": 9.65, "PBE0-D3(BJ)": 9.87, "r²SCAN-D4": 10.01, "B2GP-PLYP-D3(BJ)": 9.74}, "agreement": "They agree on its sign, and span 0.36 eV (4% of ωB97M-V's).", "of_which_eV": {"zero-point": 0.05, "spin–orbit": -0.03}, "dissociation_energy_of_HfI(NMe2)2⁺_into_these_in_ωB97M-V_eV": 3.71}, {"dissociative attachment": "e⁻ + HfI(NMe2)2 → HfI(NMe2)⁻ + NMe2", "eV": {"ωB97M-V": 3.13, "PBE0-D3(BJ)": 3.21, "r²SCAN-D4": 3.26, "B2GP-PLYP-D3(BJ)": 3.26}, "agreement": "They agree on its sign, and span 0.13 eV (4% of ωB97M-V's).", "of_which_eV": {"zero-point": -0.15, "spin–orbit": -0.06}, "dissociation_energy_of_HfI(NMe2)2⁻_into_these_in_ωB97M-V_eV": 3.66}, {"dissociative attachment": "e⁻ + HfI(NMe2)2 → HfI(NMe2) + NMe2⁻", "eV": {"ωB97M-V": 3.43, "PBE0-D3(BJ)": 3.58, "r²SCAN-D4": 3.62, "B2GP-PLYP-D3(BJ)": 3.54}, "agreement": "They agree on its sign, and span 0.19 eV (6% of ωB97M-V's).", "of_which_eV": {"zero-point": -0.18, "spin–orbit": -0.03}, "dissociation_energy_of_HfI(NMe2)2⁻_into_these_in_ωB97M-V_eV": 3.96}, {"ion pair": "e⁻ + HfI(NMe2)2 → HfI(NMe2)⁻ + NMe2⁺ (rearranged) + e⁻", "eV": {"ωB97M-V": 8.88, "PBE0-D3(BJ)": 9.1, "r²SCAN-D4": 9.25, "B2GP-PLYP-D3(BJ)": 8.99}, "agreement": "They agree on its sign, and span 0.37 eV (4% of ωB97M-V's).", "of_which_eV": {"zero-point": 0.0, "spin–orbit": -0.06}}]}], "notes": ["In ωB97M-V the lowest dissociative ionisation here is e⁻ + HfI(NMe2)2 → Hf(NMe2)2⁺ + I + 2 e⁻, at 9.46 eV. It's the lowest in the other methods too.", "In ωB97M-V the lowest dissociative attachment here is e⁻ + HfI(NMe2)2 → Hf(NMe2)2 + I⁻, at 0.66 eV. It's the lowest in the other methods too."]}, "structures": [{"species": "HfI(NMe2)2", "spin": "doublet", "⟨S²⟩_in_ωB97M-V": 0.75, "in_ωB97X-D3(BJ)": {"parts": [{"part": "Hf", "count": 1, "Hirshfeld_charge_e": 0.48, "Hirshfeld_spin": 0.93}, {"part": "I", "count": 1, "distances_Å": {"Hf–I": 2.725}, "Hirshfeld_charge_e": -0.23, "Hirshfeld_spin": 0.03}, {"part": "NMe2", "count": 2, "distances_Å": {"Hf–N": 2.013}, "Hirshfeld_charge_e": -0.12, "Hirshfeld_spin": 0.02}], "angles_degrees": {"I–Hf–N": [121, 122], "N–Hf–N": [117]}, "zero_point_energy_eV": 4.469, "atoms_Å": "Hf 0.000 0.000 0.000; I -1.991 -1.002 1.567; C 0.460 2.469 1.581; N 0.840 1.795 0.349; C 1.778 2.557 -0.451; H 1.333 2.650 2.236; H -0.026 3.443 1.380; H -0.260 1.857 2.155; H 2.010 2.027 -1.388; H 1.363 3.545 -0.725; H 2.729 2.729 0.088; C -0.137 -2.115 -2.076; N 0.701 -1.036 -1.576; C 1.950 -0.899 -2.296; H -1.075 -2.180 -1.494; H -0.417 -1.959 -3.134; H 0.369 -3.096 -1.994; H 1.784 -0.650 -3.361; H 2.569 -0.102 -1.854; H 2.542 -1.833 -2.257"}}, {"species": "HfI(NMe2)2⁺", "spin": "singlet", "spins_relaxed": ["singlet", "triplet"], "starts_relaxed": {"by the learned potential": 52, "by DFT": 4}, "in_ωB97X-D3(BJ)": {"parts": [{"part": "Hf", "count": 1, "Hirshfeld_charge_e": 0.89}, {"part": "I", "count": 1, "distances_Å": {"Hf–I": 2.643}, "Hirshfeld_charge_e": -0.04}, {"part": "NMe2", "count": 1, "distances_Å": {"Hf–N": 1.963}, "Hirshfeld_charge_e": 0.06}, {"part": "NMe2", "count": 1, "distances_Å": {"Hf–N": 1.95}, "Hirshfeld_charge_e": 0.09}], "angles_degrees": {"I–Hf–N": [111, 114], "N–Hf–N": [111]}, "zero_point_energy_eV": 4.514, "atoms_Å": "Hf 0.000 0.000 0.000; I -2.462 -0.300 0.913; C 0.226 2.562 1.130; N 0.575 1.873 -0.118; C 1.131 2.757 -1.134; H 1.116 3.029 1.583; H -0.546 3.332 0.967; H -0.188 1.850 1.874; H 1.351 2.197 -2.053; H 0.415 3.557 -1.381; H 2.063 3.225 -0.774; C -0.610 -1.663 -2.648; N 0.210 -0.893 -1.720; C 1.586 -0.657 -2.166; H -1.620 -1.793 -2.235; H -0.688 -1.143 -3.617; H -0.167 -2.658 -2.819; H 1.625 -0.062 -3.094; H 2.157 -0.087 -1.398; H 2.121 -1.607 -2.322"}}, {"species": "HfI(NMe2)2⁻", "spin": "singlet", "spins_relaxed": ["singlet", "triplet"], "electronic_energies_of_other_low_spins_over_this_one_eV": {"triplet": {"ωB97M-V": 0.54, "PBE0-D3(BJ)": 0.34, "r²SCAN-D4": 0.27, "B2GP-PLYP-D3(BJ)": 0.62}}, "starts_relaxed": {"by the learned potential": 52, "by DFT": 4}, "in_ωB97X-D3(BJ)": {"parts": [{"part": "Hf", "count": 1, "Hirshfeld_charge_e": 0.1}, {"part": "I", "count": 1, "distances_Å": {"Hf–I": 2.776}, "Hirshfeld_charge_e": -0.4}, {"part": "NMe2", "count": 2, "distances_Å": {"Hf–N": 2.056}, "Hirshfeld_charge_e": -0.34}], "angles_degrees": {"I–Hf–N": [123, 132], "N–Hf–N": [104]}, "zero_point_energy_eV": 4.419, "atoms_Å": "Hf 0.000 0.000 0.000; I -1.971 -0.835 1.767; C 1.001 2.579 1.333; N 0.898 1.847 0.094; C 1.422 2.577 -1.033; H 2.054 2.819 1.596; H 0.440 3.540 1.299; H 0.590 1.985 2.167; H 1.265 2.010 -1.964; H 0.926 3.563 -1.162; H 2.514 2.774 -0.932; C 0.083 -1.632 -2.717; N 0.760 -0.854 -1.712; C 2.183 -0.753 -1.948; H -0.995 -1.690 -2.492; H 0.181 -1.185 -3.731; H 0.476 -2.672 -2.779; H 2.409 -0.224 -2.901; H 2.668 -0.195 -1.127; H 2.675 -1.747 -1.998"}}], "notes_on_the_results": {"doubts": ["The spin–orbit shift, which is only rough for a transition metal's ions, is 0.48 eV for e⁻ + HfI(NMe2)2 → Hf(NMe2)2 + I⁺ + 2 e⁻ (and over 0.3 eV for 1 more threshold)."]}, "run_times": ["ωB97X-D3(BJ) relaxations of a neutral species, with its vibrations, and its single points in four functionals and with spin–orbit coupling, and its ions at that structure, its Hartree–Fock orbitals and its dipole in small fields, in PySCF (20 atoms): 1,616 s on 16 vCPUs (AMD EPYC).", "search over the ions' shapes, conformers and spins, with the learned potential OrbMol-v2, 4 runs (9 to 20 atoms): 44 to 177 s each on 4 vCPUs (AMD EPYC).", "ωB97X-D3(BJ) relaxations of a cation, with its vibrations, and its single points in four functionals and with spin–orbit coupling, in PySCF (20 atoms): 1,201 s on 16 vCPUs (AMD EPYC).", "ωB97X-D3(BJ) relaxations of an anion, with its vibrations, and its single points in four functionals and with spin–orbit coupling, in PySCF (20 atoms): 1,708 s on 16 vCPUs (Intel Xeon).", "ωB97X-D3(BJ) relaxations of a neutral species, with its vibrations, and its single points in four functionals and with spin–orbit coupling, and its ions at that structure, its Hartree–Fock orbitals and its dipole in small fields, in PySCF, 2 runs (11 to 19 atoms): 1,070 to 2,359 s each on 8 vCPUs (AMD EPYC, Intel Xeon).", "ωB97X-D3(BJ) relaxations of a cation, with its vibrations, and its single points in four functionals and with spin–orbit coupling, in PySCF, 2 runs (11 to 19 atoms): 1,139 to 1,799 s each on 8 vCPUs (AMD EPYC).", "ωB97X-D3(BJ) relaxations of an anion, with its vibrations, and its single points in four functionals and with spin–orbit coupling, in PySCF, 2 runs (11 to 19 atoms): 2,149 to 2,357 s each on 8 vCPUs (AMD EPYC).", "ωB97X-D3(BJ) relaxations of a neutral species, with its vibrations, and its single points in four functionals and with spin–orbit coupling, and its ions at that structure, its Hartree–Fock orbitals and its dipole in small fields, in PySCF, 2 runs (1 to 9 atoms): 43 to 333 s each on 4 vCPUs (AMD EPYC).", "ωB97X-D3(BJ) relaxations of a cation, with its vibrations, and its single points in four functionals and with spin–orbit coupling, in PySCF, 2 runs (1 to 9 atoms): 61 to 185 s each on 4 vCPUs (AMD EPYC, Intel Xeon).", "ωB97X-D3(BJ) relaxations of an anion, with its vibrations, and its single points in four functionals and with spin–orbit coupling, in PySCF, 2 runs (1 to 9 atoms): 39 to 236 s each on 4 vCPUs (AMD EPYC).", "search over shapes, conformers and spins, with the learned potential OrbMol-v2 (11 atoms): 35 s on 4 vCPUs (AMD EPYC)."]}